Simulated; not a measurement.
{"property": "core-level binding energies and their shifts (XPS)", "surface": "bare Ir(111)", "species": "What this step leaves on the surface.", "step": "Ligand's decomposition on a metal, on bare Ir(111): first Cp is adsorbed alone; and in this step it breaks at its C–H bond", "equation": "C₅H₅* → C₅H₄* + H*", "notation": "A star marks what is bound to the surface.", "molecules": ["CpH, cyclopentadiene"], "structure_from": "r²SCAN+rVV10 in our DFT code relaxed it, after a search with a learned potential. Nothing here shows that the step occurs, and the product may have lower forms.", "series": ["Core levels after a step on several surfaces: first Cp is adsorbed alone; and in this step it breaks at its C–H bond, changing the surface", "Core levels after a step on bare Ir(111): first L is adsorbed alone; and in this step it breaks at its C–H bond, changing the ligand L"], "slab": "The slab was cut from the bulk crystal, with 4 atomic layers. The lowest 2 are held at the bulk's places. Here its cell has 64 Ir, 5 C and 5 H in all, on 1.02 nm², which makes 0.98 of the added species per nm².", "definition": "A binding energy is the energy that takes one electron out of that atom's core shell, with the other electrons relaxed and the nuclei held, as in the main line of an X-ray photoelectron spectrum (XPS). It counts from the Fermi level. For a shift from a gas, the clean face's work function is added. A shift is this line less the other, so that a positive one is a higher binding energy. Its initial-state part is the change in the depth of the shell's Kohn–Sham level without a hole, and its final-state part is the rest, which is negative where the hole is better screened. Satellites, multiplets and vibrations are left out.", "method": "Plane-wave PAW DFT in VASP 6.6.1, in r²SCAN, RPBE and PBEsol, all on that one structure, with a cutoff of 450 eV, real-space projectors, Gaussian smearing of 0.15 eV, a shifted 3×3 mesh, and the Coulomb kernel cut off across the vacuum. The PAW files are Ir, C and H. Each energy is the difference of two self-consistent total energies, with and without the hole (ΔSCF). The hole is spherical and has no spin, and the rest of the core is frozen. The runs have no spin. The electron goes to the Fermi level. Our own classical correction, for a charge and its mirror image with the calculated dipole, takes out the repulsion of the hole's periodic images. Charges are Bader's, from critic2, and count the hole's own. They're only a rough guide to a shift, since a hole makes its atom's basin swell, and the border between two atoms of one element moves easily. So a species' gain of Bader electrons overstates what the hole draws from the slab, most of all where its atom is bonded to the surface. A bond here is a distance within about 0.4 Å of the sum of two covalent radii.", "scale": "The calculation gives only differences, so each functional is made to match one measured line of each element, which no shift depends on: C 1s at 290.84 eV in CH4 gas (as given by Wang and Chong, 2025); Ir 4f7/2 at 60.8 eV from the Fermi level in iridium (as given by the X-Ray Data Booklet).", "known_errors": "Our lab check was on faces of metals, clean and with atoms or small molecules. r²SCAN missed 19 measured shifts of the substrate's own top atoms by 0.07 eV on average, or 20% of their mean size (RPBE by 0.06 eV and PBEsol by 0.06 eV), and by 0.1 at most, and had the right sign in 15 of the 15 of 0.2 eV or more. It missed 34 binding energies by 0.20 eV on average, or 0.05% (RPBE by 0.26 eV and PBEsol by 0.27 eV), and by 0.7 at most. In a change of those from one species or surface to another it missed by 0.29 eV, or 23% of the changes' mean size. That met our own marks. It had no case like this one, with such a species on this sort of substrate, so these values' errors may be larger. On the molecules by which we chose the PAW files, r²SCAN's shifts differed on average from those of all-electron PySCF, whose whole core relaxes, by 0.05 eV for C (1%; 10 molecules; 0.03 eV in the final-state part alone). No all-electron calculation has tested the frozen core of Ir. In tests on Al, Cu or Ru, a line moved by 0.02 eV on average and 0.07 at most with the holes twice as far apart, at the same coverage (6 holes, in PBEsol); by 0.01 eV on average and 0.02 at most with a finer k-mesh (6 holes, in PBEsol); by 0.04 eV on average and 0.14 at most with a cutoff of 600 eV and exact projectors (6 holes, in r²SCAN). At the top of a tall species the holes' distance moved one by 0.11 eV. No thicker slab of a metal was tested. No shift of a surface species from a free molecule was checked against measurements, and such a one also has the error of the face's vacuum level. The lines are for this coverage, and include the field of the species in the other cells. In three PBEsol tests outside metals, a quarter of the coverage moved a line by 0.14 to 0.37 eV, or 14 to 27% of the species' change to the vacuum level. A line also depends on its structure: bonds 0.02 Å shorter moved one molecule's Hf 4f by 0.22 eV.", "substrate": {"about": "Its own lines are of a hole in a supercell of 64 atoms of the bulk crystal, at the slab's calculated lattice. The scales' crystals have lattices of their own, so even a pure metal's line can differ a little from the one that sets its scale.", "binding_energy_eV": {"Ir 4f7/2": {"r²SCAN": 60.81, "RPBE": 60.81, "PBEsol": 60.81}}, "clean_face's_work_function_eV": {"r²SCAN": 5.56, "RPBE": 5.35, "PBEsol": 5.64}, "work_function_with_the_species_in_r²SCAN_eV": 4.61}, "lines": [{"line": "C 1s", "atom": "C1", "which_is": "C in C5H4, bonded to 2 C, and to 2 Ir of the surface", "atoms_like_it_with_itself": 1, "bond_lengths_ang": {"C": [1.48, 1.49], "surface Ir": [2.07, 2.37]}, "height_over_the_clean_face's_outermost_heavy_atom_ang": 1.7, "binding_energy_eV": {"r²SCAN": 284.09, "RPBE": 284.12, "PBEsol": 284.31}, "shifts": [{"from": "free CpH's C bonded to H and 2 C (the mean of 2 such atoms, at 290.32 eV in r²SCAN)", "eV": {"r²SCAN": -0.67, "RPBE": -0.78, "PBEsol": -0.46}, "initial-state_part_in_r²SCAN_eV": 3.17, "final-state_part_in_r²SCAN_eV": -3.84}], "in_r²SCAN": {"bader_charge_without_and_with_the_hole_e": [-0.17, -0.97], "species'_gain_of_bader_electrons_with_the_hole": 1.05, "correction_for_the_hole's_images_already_included_eV": 0.0}}, {"line": "C 1s", "atom": "C2", "which_is": "C in C5H4, bonded to H and 2 C, and to Ir of the surface", "atoms_like_it_with_itself": 2, "bond_lengths_ang": {"H": [1.08], "C": [1.48, 1.49], "surface Ir": [2.08]}, "height_over_the_clean_face's_outermost_heavy_atom_ang": 2.0, "binding_energy_eV": {"r²SCAN": 283.82, "RPBE": 283.89, "PBEsol": 283.99}, "shifts": [{"from": "free CpH's C bonded to H and 2 C (the mean of 2 such atoms, at 290.32 eV in r²SCAN)", "eV": {"r²SCAN": -0.93, "RPBE": -1.01, "PBEsol": -0.78}, "initial-state_part_in_r²SCAN_eV": 2.18, "final-state_part_in_r²SCAN_eV": -3.11}], "in_r²SCAN": {"bader_charge_without_and_with_the_hole_e": [-0.1, -1.11], "species'_gain_of_bader_electrons_with_the_hole": 0.91, "range_of_the_like_atoms'_initial-state_shifts_from_this_one_eV": [0.0, 0.06], "correction_for_the_hole's_images_already_included_eV": -0.01}}, {"line": "C 1s", "atom": "C3", "which_is": "C in C5H4, bonded to H and 2 C, and to Ir of the surface", "atoms_like_it_with_itself": 2, "bond_lengths_ang": {"H": [1.08], "C": [1.42, 1.48], "surface Ir": [2.32]}, "height_over_the_clean_face's_outermost_heavy_atom_ang": 2.3, "binding_energy_eV": {"r²SCAN": 284.19, "RPBE": 284.22, "PBEsol": 284.31}, "shifts": [{"from": "free CpH's C bonded to H and 2 C (the mean of 2 such atoms, at 290.32 eV in r²SCAN)", "eV": {"r²SCAN": -0.56, "RPBE": -0.68, "PBEsol": -0.45}, "initial-state_part_in_r²SCAN_eV": 2.61, "final-state_part_in_r²SCAN_eV": -3.17}], "in_r²SCAN": {"bader_charge_without_and_with_the_hole_e": [-0.1, -1.18], "species'_gain_of_bader_electrons_with_the_hole": 0.87, "correction_for_the_hole's_images_already_included_eV": -0.01}}, {"line": "Ir 4f7/2", "atom": "Ir4", "which_is": "surface Ir bonded to 9 Ir, and to 2 C of the species", "atoms_like_it_with_itself": 2, "bond_lengths_ang": {"Ir": "2.72 to 2.89", "species C": [2.32, 2.33]}, "height_over_the_clean_face's_outermost_heavy_atom_ang": 0.3, "binding_energy_eV": {"r²SCAN": 60.43, "RPBE": 60.44, "PBEsol": 60.45}, "shifts": [{"from": "the substrate's own line", "eV": {"r²SCAN": -0.37, "RPBE": -0.37, "PBEsol": -0.36}, "initial-state_part_in_r²SCAN_eV": -0.49, "final-state_part_in_r²SCAN_eV": 0.12}], "in_r²SCAN": {"bader_charge_without_and_with_the_hole_e": [0.02, -0.12], "range_of_the_like_atoms'_initial-state_shifts_from_this_one_eV": [0.0, 0.22], "correction_for_the_hole's_images_already_included_eV": 0.0}}, {"line": "Ir 4f7/2", "atom": "Ir5", "which_is": "surface Ir bonded to H and 9 Ir", "atoms_like_it_with_itself": 2, "bond_lengths_ang": {"H": [1.93], "Ir": "2.64 to 2.85"}, "height_over_the_clean_face's_outermost_heavy_atom_ang": 0.0, "binding_energy_eV": {"r²SCAN": 60.28, "RPBE": 60.3, "PBEsol": 60.31}, "shifts": [{"from": "the substrate's own line", "eV": {"r²SCAN": -0.52, "RPBE": -0.51, "PBEsol": -0.5}, "initial-state_part_in_r²SCAN_eV": -0.54, "final-state_part_in_r²SCAN_eV": 0.02}], "in_r²SCAN": {"bader_charge_without_and_with_the_hole_e": [-0.03, -0.19], "range_of_the_like_atoms'_initial-state_shifts_from_this_one_eV": [0.0, 0.07], "correction_for_the_hole's_images_already_included_eV": 0.0}}, {"line": "Ir 4f7/2", "atom": "Ir6", "which_is": "surface Ir bonded to H and 9 Ir, and to C of the species", "atoms_like_it_with_itself": 1, "bond_lengths_ang": {"H": [1.81], "Ir": "2.71 to 2.93", "species C": [2.07]}, "height_over_the_clean_face's_outermost_heavy_atom_ang": 0.3, "binding_energy_eV": {"r²SCAN": 60.6, "RPBE": 60.59, "PBEsol": 60.58}, "shifts": [{"from": "the substrate's own line", "eV": {"r²SCAN": -0.21, "RPBE": -0.22, "PBEsol": -0.23}, "initial-state_part_in_r²SCAN_eV": -0.35, "final-state_part_in_r²SCAN_eV": 0.14}], "in_r²SCAN": {"bader_charge_without_and_with_the_hole_e": [0.12, -0.04], "correction_for_the_hole's_images_already_included_eV": 0.0}}, {"line": "Ir 4f7/2", "atom": "Ir7", "which_is": "surface Ir bonded to 9 Ir, and to C of the species", "atoms_like_it_with_itself": 1, "bond_lengths_ang": {"Ir": "2.62 to 2.86", "species C": [2.08]}, "height_over_the_clean_face's_outermost_heavy_atom_ang": 0.0, "binding_energy_eV": {"r²SCAN": 60.62, "RPBE": 60.63, "PBEsol": 60.63}, "shifts": [{"from": "the substrate's own line", "eV": {"r²SCAN": -0.19, "RPBE": -0.18, "PBEsol": -0.18}, "initial-state_part_in_r²SCAN_eV": -0.32, "final-state_part_in_r²SCAN_eV": 0.13}], "in_r²SCAN": {"bader_charge_without_and_with_the_hole_e": [0.09, -0.08], "correction_for_the_hole's_images_already_included_eV": 0.0}}], "agreement_of_the_functionals": {"shifts_whose_sign_they_agree_on": 7, "shifts_whose_sign_they_disagree_on": 0, "their_mean_span": "0.12 eV, or 25% of the shifts' mean size"}, "clean_face's_top_atoms'_binding_energies_in_r²SCAN_eV": ["Ir bonded to 9 Ir, 0.0 Å deep: 60.34", "Ir bonded to 12 Ir, 2.2 Å deep: 60.96"], "structure": {"about": "In Å, with z along the outward normal. The atoms with lines are numbered, and the rest of the species and the slab's nearest atoms follow.", "cell_ang": [[10.844, 0.0, 0.0], [-5.422, 9.391, 0.0], [0.0, 0.0, 20.0]], "atoms": ["C1 0.00 0.00 0.00", "C2 1.31 0.64 0.29", "C3 2.29 -0.45 0.56", "Ir4 2.74 -1.50 -1.46", "Ir5 0.08 3.24 -1.72", "Ir6 -1.28 0.76 -1.44", "Ir7 1.46 0.88 -1.77", "C 0.16 -1.43 0.31", "C 1.60 -1.69 0.57", "H -0.61 -2.02 0.79", "H 1.38 1.59 0.80", "H 3.24 -0.27 1.05", "H 1.96 -2.58 1.06", "H -1.28 2.39 -0.64", "Ir 0.03 -1.59 -1.76", "Ir 2.77 1.60 -3.92", "Ir 1.42 5.52 -1.74", "Ir 0.06 1.61 -3.90", "Ir 1.41 3.96 -3.92", "Ir 2.79 3.20 -1.75", "Ir -1.30 3.96 -3.91", "Ir 1.41 -0.73 -3.91", "Ir -1.29 5.55 -1.73", "Ir 4.17 0.85 -1.75", "Ir -2.70 -1.54 -1.74", "Ir -4.00 0.81 -1.73", "Ir -2.66 3.17 -1.71", "Ir 5.47 -1.53 -1.73", "Ir 1.43 -3.92 -1.76", "Ir 2.77 -3.06 -3.89", "Ir -1.30 -0.73 -3.90", "Ir 4.10 -0.75 -3.89", "Ir -2.62 1.60 -3.88", "Ir 4.12 5.49 -1.76"]}, "run_times": ["the ground state of a slab in VASP, in PBEsol and then RPBE and then r²SCAN (74 atoms): 1,693 s on 16 vCPUs (AMD EPYC).", "a core hole of a slab in VASP, in PBEsol and then RPBE and then r²SCAN, 7 runs (74 atoms): 1,417 to 2,268 s each on 16 vCPUs (AMD EPYC, Intel Xeon)."]}